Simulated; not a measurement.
{"formula": "La4MgZn3", "space_group": "Pmmm", "property": "optical response and colour of a metal", "method": {"name": "r²SCAN", "program": "dft", "known_error": "In our tests on 21 metals, its reflectance near 633 nm missed the measured one by 4 percentage points in the median, but by 19 to 28 in copper, TiN and AuAl₂, and in an earlier test by 38 in VN."}, "notes": ["The spectrum is that of independent particles, without local fields or spin–orbit coupling. The free electrons' damping isn't calculated, but taken as 0.1 eV. The transitions between bands are smeared by 0.1 eV, and their lifetimes, which would smooth peaks and dips, are left out.", "A reflectance is a flat surface's at normal incidence, and the colour is that of its mirror reflection in daylight. They and ε are means over polarisations. The film is free-standing and has that mean ε, and the sunlight is AM1.5G. The sphere is far smaller than the wavelength, and a value for a range is a mean over photon energy. The dip is the lowest clear local minimum from 390 to 750 nm, and its place is only rough.", "r²SCAN misplaces the f levels of La, so the transitions from or to them are unreliable.", "The lowest plasmon is taken as the first energy at which ε₁ rises through zero with an ε₂ under 2, or under 5 if that zero is sharp. The strongest peak of energy loss can lie far higher. Over 8 eV ε₁ often grazes zero, so the plasmon can be many eV wide, and another zero could have counted. Its energy hasn't been tested against measurement."], "values": {"unscreened_plasma_energy_of_free_electrons_eV": 3.7, "least_unscreened_plasma_energy_over_polarisations_eV": 3.53, "polarisation_of_plasmon_and_onset": "none, as they are those of the mean ε", "lowest_plasmon_eV": 11.43, "interband_onset_eV": null, "reflectance_percent": {"450 nm": 61, "550 nm": 63, "633 nm": 59, "650 nm": 58}, "permittivity_at_633_nm": {"ε1": -4.0, "ε2": 22}, "dip_in_reflectance": {"wavelength_nm": 650, "reflectance_percent": 58}, "interband_ε2": {"0.5 eV": 34, "0.75 eV": 26, "1 eV": 32, "1.25 eV": 35, "1.5 eV": 30, "2 eV": 22, "3 eV": 8.7, "5 eV": 5.8}, "plasmonic_quality_−ε1/ε2_at_633_nm": 0.18, "colour_CIELAB": {"L*": 83, "a*": -4, "b*": 1, "C*": 4}, "sunlight_absorbed_by_an_opaque_piece_percent": 38, "daylight_through_a_10_nm_film_percent": 22, "width_of_hyperbolic_range_eV": 0.0, "absorption_of_a_small_sphere_in_water_um2_per_um3": {"400 to 700 nm": 19, "700 to 1350 nm": 4.8}, "mean_interband_ε2_from_800_to_2500_nm": 31}, "structure": {"cell": {"a": 3.807, "b": 5.379, "c": 10.752}, "sites": [["La", "1a", 0, 0, 0], ["La", "1c", 0, 0, 0.5], ["La", "2r", 0, 0.5, 0.262], ["Mg", "1f", 0.5, 0.5, 0], ["Zn", "1h", 0.5, 0.5, 0.5], ["Zn", "2s", 0.5, 0, 0.2423]], "relaxed_in": "r²SCAN", "starting_structure": "a calculated one from the Alexandria database"}, "ground_state": {"method": "r²SCAN", "program": "dft", "energy_above_hull_meV_per_atom": 16, "magnetic_order": "none"}, "notes_on_the_results": {"notes": ["The free electrons' plasma energy is 3.70 eV (3.5 along a, 3.9 along b and 3.6 along c). The mean ε₁ first rises through zero at 0.84 eV, but with an ε₂ of 30 that is too damped to count as a plasmon. The lowest zero that is sharp, or has little loss, is the plasmon at 11.43 eV.", "Up to 8 eV, the mean ε₂ of the transitions between bands has local peaks of 35 at 1.2 eV and 5.9 at 5.2 eV. It is already over 1 at 0.3 eV, the lowest energy that is looked at, so no onset is given. A clear window, in which it stays under 1 just above the plasmon, is looked for only where the plasmon lies under 5 eV.", "At 633 nm, depending on the polarisation, it reflects 58% along a, 58% along b and 60% along c, a contrast of 2 points.", "Between 0.5 and 5 eV, a small sphere of it in water absorbs with its most prominent peak at 4.72 eV, where its cross-section for each volume is 102 μm² per μm³ and ε is −2.1 + 4.2i for the polarisation that absorbs most. The sphere's plasmon needs ε₁ near −3.5 and a small ε₂.", "From 0.82 eV to 0.88 eV, ε₁ is negative for one polarisation and positive for another. But to count as hyperbolic it has to be larger in size than ε₂ in both, and no such range is 0.05 eV wide. Within that stretch it comes nearest at 0.84 eV, where ε is 1.9 + 29i along a, −2.3 + 29i along b and −0.44 + 30i along c."]}, "run_times": {"this_property": ["r²SCAN single point with independent-particle optics (8 atoms, 288 k-points, 144-point k-mesh for the optics, 156 bands, k·p interpolation between the k-points): 1.7 min on 4 vCPUs (AMD EPYC)."]}}